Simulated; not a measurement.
{"formula": "C8H4K2O4", "space_group": "P2_1/c", "property": "lattice thermal conductivity", "of": {"temperature_K": 300}, "method": {"name": "the phonons' Boltzmann equation with three-phonon, four-phonon and isotope scattering, and wave-like tunnelling between branches, on forces from r²SCAN+rVV10", "program": "The DFT code, phono3py 4.13 and FourPhonon 1.3, with our own scripts for the force constants", "known_error": "In our tests near 300 K, some in PBEsol, crystals that were too anharmonic for this method or had imaginary modes came out at 0.3 to 4 times the measured value."}, "notes": ["An element's sites are numbered in the order in which the structure lists them.", "Wavevectors q are in the reciprocal axes of the conventional cell.", "The remaining notes are on the crystal's structure and ground state.", "The gap in r²SCAN+rVV10 is typically 20 to 30% too narrow, by our tests."], "caution": "Some of these results are doubtful; see the notes after them.", "values": {"conductivity_W_per_m_K": null}, "structure": {"cell": {"a": 10.574, "b": 3.841, "c": 11.412, "beta": 114.55}, "sites": [["K", "4e", 0.1095, 0.1858, 0.1617], ["H", "4e", 0.3525, 0.7774, 0.7928], ["H", "4e", 0.4063, 0.1031, 0.6627], ["C", "4e", 0.2173, 0.714, 0.9469], ["C", "4e", 0.3635, 0.5998, 0.9748], ["C", "4e", 0.4174, 0.6543, 0.8835], ["C", "4e", 0.4476, 0.0567, 0.5916], ["O", "4e", 0.1455, 0.6646, 0.3362], ["O", "4e", 0.1745, 0.6813, 0.0344]], "relaxed_in": "r²SCAN+rVV10", "starting_structure": "a measured one from the Crystallography Open Database"}, "ground_state": {"method": "r²SCAN+rVV10", "program": "dft", "energy_above_hull_meV_per_atom": 122, "magnetic_order": "none"}, "notes_on_the_results": {"notes": ["The conductivity isn't settled, since the calculation gives its phonons a mean width of 8.7% of their frequencies, which is too wide for the method, whose limit is 8%. That width may be the method's error, since the crystal has stiff bonds, with phonons up to 3181 cm⁻¹, and where such bonds swing, as in a molecular ion, this method can overstate four-phonon scattering. Without four-phonon scattering, whose calculated rates are unsure once they are so high, the mean width would be 2.0%. The fitted force constants give no imaginary phonon.", "The solution itself came to 1.04 W/(m K), as a mean over directions. That and the figures below may be far off, and count as no values. In our tests, crystals that were too anharmonic mostly came out at 0.4 to 0.9 times their measured conductivities, but CuI at 4 times. The force constants were fitted to the forces in 70 randomly displaced supercells, with Born charges found by perturbation theory with r²SCAN.", "By direction, the solution came to 1.45 W/(m K) along a, 0.79 along b and 0.96 along c, and its principal values are 0.79, 0.88 and 1.45. The lowest lies along b.", "The heat capacity is 1.69 MJ/(m³ K). In displacements as large as classical thermal motion's, the cubic forces are 12% of the harmonic ones. The strongest bonds set that figure, which says little of a loosely held atom. Over all the modes, most of which carry little heat, the phonons' widths are on average 8.7% of their frequencies, and would be 2.0% without four-phonon scattering. Four-phonon collisions make 45% of the scattering of those that carry the heat.", "Half of the heat is carried by phonons below 44 cm⁻¹, and nine tenths below 116, in a spectrum that reaches 3181 and whose widest gap runs from 1647 to 3161. Half is carried by free paths of over 7.4 nm, in modes that hold 0.82% of the heat capacity. Half is carried by phonons that are faster than 2.1 km/s, and half by those that live longer than 3.5 ps. These medians follow whichever modes still carry the heat, so more scattering can raise them.", "By frequency, in steps of 20 cm⁻¹ from zero, the shares of the heat are 10, 37, 22, 9, 9, 3, 2 and 2%, with 5% above 160. By branch, counted from the lowest at each wavevector, the first 6 carry 22, 27, 18, 4, 4 and 3%, and the other 102 together 23%.", "These are the 8 modes with the largest shares of the heat on this mesh of 165 wavevectors, each with its number of equivalent wavevectors, its frequency, speed and lifetime, and their joint share: branch 3 at q = (1/5, 1/11, 0), ×4, 47 cm⁻¹, 4.6 km/s, 3.7 ps, 4.7%; branch 3 at q = (0, 1/11, 0), ×2, 29 cm⁻¹, 3.6 km/s, 9.5 ps, 4.5%; branch 2 at q = (0, 1/11, 1/3), ×4, 32 cm⁻¹, 2.9 km/s, 6.6 ps, 3.6%; branch 2 at q = (1/5, 0, 0), ×2, 15 cm⁻¹, 2.5 km/s, 19 ps, 3.6%; branch 3 at q = (1/5, 0, 0), ×2, 44 cm⁻¹, 5.8 km/s, 3.5 ps, 3.5%; branch 1 at q = (1/5, 1/11, 0), ×4, 23 cm⁻¹, 2.8 km/s, 7.2 ps, 3.3%; branch 2 at q = (1/5, 1/11, 0), ×4, 27 cm⁻¹, 2.6 km/s, 6.8 ps, 2.9%; branch 2 at q = (1/5, 0, −1/3), ×2, 27 cm⁻¹, 3.2 km/s, 5.6 ps, 2.6%. The modes nearest Γ also stand for the longer waves that the mesh misses, so their shares, and those of the lowest frequencies, depend on the mesh. The four-phonon rates are sampled at random, so the lifetime and share of a mode that is scattered mostly that way can be far off.", "It would be 72% higher without four-phonon scattering, the same with one isotope of each element, and the same by relaxation times. Tunnelling between modes gives 45% of it, or 0.46 W/(m K), which is left out of the shares of the heat above. Our own correction for the longest sound waves, which phono3py's mesh samples poorly, gives 9% of the conductivity. In grains of 100 nm, whose walls scatter every phonon, it is 0.97 W/(m K), or 93% as much. That includes 0.46 W/(m K) of tunnelling, which was calculated again with the walls' scattering added to the modes' widths. Of the heat in those grains, tunnelling aside, half is carried below 46 cm⁻¹ and nine tenths below 123, and the lowest three branches carry 63%. With tunnelling, the conductivity within such a grain is 1.34 W/(m K) along a, 0.72 along b and 0.93 along c. Tunnelling isn't calculated again for the mean values without four-phonon scattering and with one isotope of each element, but is held at 0.46 W/(m K).", "By the fitted force constants, the lowest optical mode at Γ is 53 cm⁻¹, moving the atoms mostly along b, with 46% of its kinetic energy on K, 38% on O (19% on O1 and 19% on O2) and 16% on C (11% on C1); and the lowest mode of the waves that double the cell, at q = (1/2, 0, 0), is 32 cm⁻¹, moving the atoms mostly along b, with 52% of its kinetic energy on C (14% on C3 and 14% on C4), 25% on K and 21% on O (11% on O2). Under 40 cm⁻¹ the fit can be off by tens of cm⁻¹, and can hide a weak instability. A mode can be low because its atoms are heavy, so these shares needn't show which atom is held most loosely.", "At 300 K its phonons are strongly damped. Heat then also shifts their frequencies, which is left out, and can change the value by a third or more. The widths and the four-phonon share may be too high, and the conductivity too low, since the crystal has stiff bonds, with phonons up to 3181 cm⁻¹, and where such bonds swing, as in a molecular ion, this method can overstate four-phonon scattering. Hydrogen's zero-point motion is large, and its effect on the force constants is left out. In our test, r²SCAN gave LiH 1.5 times its measured conductivity, and NaH 3 times a pressed pellet's.", "A separate calculation of its harmonic spectrum, by frozen waves, found no imaginary mode at its own wavevectors."]}, "run_times": {"this_property": ["Drawing of randomly displaced supercells: 4 s on 4 vCPUs (Intel Xeon).", "r²SCAN+rVV10 single point, 74 runs: from 7 s (180 atoms, 1 k-point) to 34 s (180 atoms, 2×2×2 k-mesh) on 16 vCPUs (AMD EPYC), summing to 16 min.", "r²SCAN DFPT permittivity and Born charges with their ground state (36 atoms, 24 k-points, further k-points of its own for the field's response): 22 s on 16 vCPUs (AMD EPYC).", "phono3py and FourPhonon, phonon Boltzmann transport with three-phonon scattering and randomly sampled four-phonon processes, after a fit of force constants to given forces (36 atoms, 165 three-phonon q-points): 15 min on 16 vCPUs (AMD EPYC).", "Together these used 8.3 vCPU-hours."]}}